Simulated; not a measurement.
{"formula": "Na3LiPu3S8", "space_group": "R-3m", "property": "effective masses", "method": {"name": "r²SCAN without spin–orbit coupling or phonons, as the bare bands' conductivity masses, averaged over each edge's carriers at 300 K", "program": "The DFT code and BoltzTraP2 26.3.1", "known_error": "We have no test on magnets or on bands as narrow as its electrons', whose masses depend strongly on the functional, and whose real carriers often hop as small polarons."}, "notes": ["A carrier's mass is the harmonic mean over directions.", "The distance to the next band is the least at one k-point, among the states within 0.1 eV of the edge.", "The masses are averaged over magnetic domains.", "The moments are held in their order, which a real crystal may have lost at 300 K. Another order, even of nearly the same energy, can halve or double a heavy mass.", "Values are capped at 50 mₑ. A heavier mass is only rough, and the interpolation's noise can make it far too light.", "In reality an actinide's 5f bands are much changed by spin–orbit coupling and by correlation, which are left out, so the figures for any edge that is made of them are only a rough guide.", "The remaining notes are on the crystal's structure and ground state.", "A partly filled 5f shell has several states in r²SCAN, and a calculation can end in one that is up to 0.1 eV per atom above the lowest, with another gap and another ranking of the magnetic orders.", "r²SCAN puts the filled 5f levels of plutonium too high and the empty ones too low, so the real gap may be much wider than r²SCAN's.", "r²SCAN can choose the wrong magnetic order, or give one to a crystal that really has none."], "caution": "Some of these results are doubtful; see the notes after them.", "structure": {"cell": {"a": 7.918, "c": 19.645}, "sites": [["Na", "9d", 0.5, 0, 0.5], ["Li", "3a", 0, 0, 0], ["Pu", "9e", 0.5, 0, 0], ["S", "6c", 0, 0, 0.2555], ["S", "18h", 0.1622, 0.8378, 0.5941]], "relaxed_in": "r²SCAN", "starting_structure": "a calculated one from the Alexandria database"}, "values": {"electron_mass_mₑ": 23, "electron_masses_by_direction_mₑ": {"in the ab plane": 16, "along c": "over 50"}, "electron_density_of_states_mass_mₑ": 18, "effective_density_of_conduction_states_at_300_K_per_cm3": 1.8e+21, "distance_to_the_next_conduction_band_of_its_spin_eV": 0.0, "hole_mass_mₑ": 2.8, "hole_masses_by_direction_mₑ": {"in the ab plane": 2.0, "along c": 19}, "hole_density_of_states_mass_mₑ": 2.7, "effective_density_of_valence_states_at_300_K_per_cm3": 1.1e+20, "distance_to_the_next_valence_band_of_its_spin_eV": 0.09}, "ground_state": {"method": "r²SCAN", "program": "dft", "energy_above_hull_meV_per_atom": 68, "magnetic_order": "antiferromagnetic", "kind_of_order_is_decided_in_this_method": false}, "notes_on_the_results": {"notes": ["Electrons: 15.5 mₑ in the ab plane and 2200 along c, with a harmonic mean of 23.1. Their density-of-states mass, with all bands and valleys, is 17.6 mₑ. At the edge's own wavevector, the next band of its spin lies 0.05 eV higher. Among the states within 0.1 eV of the edge, that vertical distance falls to zero.", "The gap of these bands, 0.63 eV, is well under HSE06's, 1.42, so their edges may be other states than the real ones, or have other shapes.", "The magnetic cell is twice as large as the crystal's primitive cell. That folds the bands, so the next band can be the same one, brought from another wavevector.", "The remaining notes are on the crystal's structure and ground state.", "The ground state's moments on plutonium are the spins alone, without the orbital moments that spin–orbit coupling brings. The real moments on plutonium, and their order, may be quite different, or they may vanish.", "The magnetic order is undecided, since the lowest states are too close to rank with confidence.", "In its magnetic order, a distortion strains the crystal by up to 0.4% and shifts atoms by up to 0.01 Å, which is averaged out in the structure that is given."]}, "run_times": {"this_property": ["r²SCAN single point with band energies, 8 runs (30 atoms, 64 k-points, spin-polarised): from 96 s (bands at 1 k-point) to 8.0 min (bands at 189 k-points) on 16 vCPUs (Intel Xeon), summing to 38 min.", "BoltzTraP2, band interpolation and Boltzmann transport (30 atoms, 36 bands, 445 irreducible k-points): 12 s on 4 vCPUs (AMD EPYC).", "Together these used 10 vCPU-hours."]}}